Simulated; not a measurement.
{"material": "amorphous SiO₂/largely crystalline HfO₂ with an oxide layer of 50% Ce and 50% W", "family": "dipole layers between amorphous silica and largely crystalline hafnia", "design": {"dopant": "Ce", "codopant": "W", "share": 50}, "added_cations_1e14_per_cm2": {"Ce": 3.63, "W": 3.63}, "method": "Learned potentials made this structure. NEP89 quenched the two films, and PET-MAD relaxed them, and then, with every mass set to 25 u, melted the middle of the stack at 5000 K, held it at 3200 K for 4.5 ps, cooled it to 1400 K in 9 ps and then to 100 K, and relaxed it. r²SCAN at 500 eV (PAW, Γ point, dipole correction) then relaxed it for up to 12 steps, towards 0.12 eV/Å. Atoms tagged 0 stayed where the potentials put them, and those tagged 2 moved as one body. The undoped stacks' and crystalline oxides' values were calculated beforehand in the DFT code, with the same PAW files. A threshold shift is the vacuum step of a blank, which is the same stack with a layer of HfO₂, less this stack's.", "check_against_measurements": "This method missed its check: for six elements, differences between mean shifts were 0.32 V off, where 0.25 was allowed and predicting no change gives 0.44. That supports a large change's direction, and not its size. The other quantities are unchecked. No measured shift was compared for Ce. No measured shift was compared for W.", "limits": "There is no silicon channel, gate metal or fixed charge, and the layer was put at the interface by hand. The potentials have no explicit long-range electrostatics. PET-MAD's energies favour large dipoles more than r²SCAN's do, so it probably exaggerates differences between layers. The slab's free faces can set its gap. The melt's height is fixed by an assumed volume for each oxide, which the added thickness mostly repeats.", "note": "This is one small glass. Its step scatters from glass to glass by 0.6 to 1.2 V, depending on the layer, so only the mean of many is a prediction. A state's shares are as the DFT code divides it among the atoms, and another division would give other shares.", "zero_of_the_shifts": "The blank only adds HfO₂ to HfO₂, which should shift nothing, yet its vacuum step lies 0.26 ± 0.05 V from that of the stack with no layer, for an unknown cause. So the zero of these shifts is unsure by about that much, and those from the blank were mostly more negative than the measured ones.", "threshold_shift_of_all_cells_V": {"mean": -0.465, "standard_error": 0.059, "cells": 124, "mean_from_the_stack_with_no_layer": -0.196}, "r2SCAN": {"vacuum_step_hafnia_less_silica_eV": -1.115, "slab_gap_eV": 0.652, "highest_filled_state_shares": {"O": 0.95, "Si": 0.0, "Hf": 0.05, "Ce": 0.0, "W": 0.0}, "lowest_empty_state_shares": {"O": 0.04, "Si": 0.0, "Hf": 0.0, "Ce": 0.96, "W": 0.0}, "threshold_shift_V": 0.117, "largest_force_left_eV_per_angstrom": 0.487, "dopants": {"Ce": {"effective_coordination_number": 5.02, "oxygen_bond_angstrom": 2.226, "share_of_its_oxygens_on_Si": 0.4, "share_of_its_oxygens_on_Hf": 0.25}, "W": {"effective_coordination_number": 4.37, "oxygen_bond_angstrom": 1.823, "share_of_its_oxygens_on_Si": 0.16, "share_of_its_oxygens_on_Hf": 0.42}}, "Si_O_Si_bridges": 43, "oxygens_on_one_Si": 11, "O_O_bonds": 0}, "structure_from_the_learned_potentials": {"cell_angstrom": [10.5, 10.5, 30.0], "elements": "O O Si Si Si Si O Si O O O Si O O O O O O O O Si Si Si Si O O O O O O O Si O O O O O O Si O Si O O O Si Si Si Si O O Si Si Si O O O Si O O O O O O Si Si Si O O O O O O Hf O O O Hf O Hf O O Hf Hf O Hf O O O O Hf O Hf Hf O O O O O O O O O O O O O O O O Hf O O Hf Hf O Hf O O O O Hf Hf Hf O Hf Hf Hf Hf O O O O O O Hf O O O O Hf Hf O O Hf Ce O W O O O O O O O O W O O Ce Ce O O W O Ce O O O O O O W", "tags": "0100001111100111010100100100001000100110110110111110111110110001001100001121112222212221222111221122212121111112122221121212122112112221121121211111111111111111111111111111", "positions_angstrom": [[1.488, 1.186, 6.861], [3.408, 0.182, 12.182], [5.208, 3.607, 6.205], [2.001, 6.512, 8.426], [0.108, 1.765, 7.555], [2.524, 10.424, 6.635], [8.571, 2.042, 10.135], [7.169, 9.678, 12.318], [3.552, 1.422, 9.837], [4.911, 3.245, 16.231], [8.493, 8.77, 12.698], [10.142, 4.735, 7.855], [2.964, 9.984, 8.154], [2.775, 4.448, 17.477], [4.582, 9.549, 10.151], [4.063, 9.212, 15.492], [0.076, 7.246, 5.061], [9.388, 6.252, 12.523], [6.92, 10.474, 6.073], [6.987, 9.6, 14.992], [5.449, 0.636, 6.407], [6.545, 5.991, 6.346], [3.535, 1.631, 11.441], [3.738, 6.014, 6.07], [5.057, 3.62, 7.821], [6.741, 3.827, 9.718], [7.717, 6.801, 5.59], [5.443, 2.107, 5.728], [2.614, 6.814, 5.237], [1.752, 9.341, 5.703], [2.146, 7.159, 9.876], [5.653, 4.68, 8.884], [9.348, 0.839, 7.046], [1.266, 7.563, 7.43], [8.948, 7.8, 10.327], [9.539, 5.99, 7.034], [3.376, 6.123, 7.655], [2.314, 5.777, 12.131], [8.249, 3.632, 10.176], [9.103, 8.836, 6.176], [4.26, 9.34, 11.731], [0.427, 1.777, 9.134], [10.342, 3.314, 7.075], [0.13, 1.539, 11.768], [3.754, 3.128, 17.323], [9.23, 7.217, 5.99], [0.95, 2.527, 12.766], [9.489, 7.71, 11.891], [4.641, 5.157, 10.068], [9.204, 4.446, 9.155], [9.971, 1.266, 10.335], [4.172, 0.146, 9.032], [2.007, 7.24, 11.496], [7.244, 9.779, 10.696], [8.348, 4.061, 11.72], [0.611, 7.985, 11.894], [9.177, 4.706, 12.972], [7.96, 9.428, 8.27], [2.052, 9.888, 17.491], [9.76, 10.195, 10.086], [6.523, 4.466, 5.779], [3.907, 4.44, 5.642], [3.986, 0.092, 5.887], [8.462, 9.269, 9.786], [1.427, 7.761, 5.813], [8.323, 10.082, 6.844], [5.643, 9.114, 12.555], [2.414, 2.763, 11.911], [5.176, 6.732, 5.88], [1.083, 5.178, 8.466], [6.45, 5.825, 7.997], [5.37, 0.556, 8.027], [7.5, 1.704, 20.783], [5.683, 0.425, 17.307], [7.523, 4.288, 23.116], [0.643, 8.388, 19.177], [2.262, 9.701, 19.644], [2.288, 8.237, 21.115], [7.524, 8.069, 24.495], [0.529, 6.822, 22.914], [4.024, 4.294, 23.126], [5.774, 5.405, 23.4], [4.022, 8.072, 24.501], [9.286, 5.656, 21.268], [5.774, 0.161, 23.408], [0.524, 4.293, 23.126], [9.274, 1.523, 24.888], [8.873, 4.793, 17.498], [2.273, 1.528, 24.896], [4.024, 2.824, 24.519], [5.774, 1.525, 24.886], [0.56, 7.074, 20.811], [7.631, 7.109, 20.822], [2.362, 2.991, 20.847], [2.274, 9.22, 24.932], [2.274, 3.973, 24.939], [5.726, 2.951, 21.052], [0.122, 3.895, 12.993], [9.27, 3.968, 24.937], [0.527, 9.547, 23.116], [4.016, 1.575, 22.933], [3.958, 5.68, 19.414], [2.272, 6.778, 24.879], [8.24, 7.964, 18.806], [7.522, 1.57, 22.93], [0.54, 0.427, 19.445], [7.126, 2.275, 15.017], [5.815, 5.719, 21.242], [7.506, 3.156, 19.296], [5.859, 4.436, 19.574], [5.872, 8.356, 17.513], [4.012, 6.823, 22.915], [5.614, 9.767, 19.283], [0.526, 8.07, 24.5], [5.776, 9.216, 24.927], [2.274, 0.166, 23.413], [7.524, 9.543, 23.109], [3.876, 8.392, 19.153], [7.527, 0.133, 19.364], [4.022, 9.548, 23.116], [9.383, 9.679, 19.494], [0.524, 2.823, 24.52], [4.055, 1.824, 20.806], [9.275, 6.773, 24.868], [0.529, 1.845, 20.827], [9.274, 5.404, 23.4], [2.273, 5.41, 23.404], [4.038, 7.119, 20.798], [5.742, 0.406, 21.199], [5.777, 3.97, 24.938], [9.255, 0.435, 21.256], [2.29, 0.476, 21.31], [5.772, 6.776, 24.866], [0.526, 1.575, 22.933], [7.524, 2.821, 24.516], [2.219, 5.699, 21.239], [2.016, 7.284, 16.97], [9.272, 9.214, 24.926], [4.907, 2.347, 11.874], [9.266, 4.292, 19.621], [9.275, 0.16, 23.409], [9.804, 9.671, 17.429], [7.522, 6.817, 22.912], [2.092, 4.496, 19.468], [6.544, 4.571, 15.642], [0.448, 5.698, 19.318], [6.05, 1.984, 13.683], [9.319, 8.26, 21.05], [4.733, 1.101, 14.42], [9.995, 7.163, 16.811], [2.818, 1.871, 16.907], [4.293, 3.042, 18.915], [9.247, 2.903, 21.103], [8.345, 4.652, 14.319], [3.29, 8.102, 12.019], [5.706, 9.567, 16.164], [5.707, 3.858, 13.549], [0.458, 3.2, 19.235], [4.032, 6.564, 17.114], [2.534, 0.488, 15.407], [7.437, 6.734, 16.142], [7.145, 0.765, 12.77], [0.761, 8.704, 16.881], [5.931, 8.218, 20.627], [4.144, 4.693, 12.082], [5.778, 5.214, 17.659], [4.796, 5.979, 15.316], [1.407, 1.788, 14.101], [7.611, 5.726, 19.355], [0.974, 9.316, 15.223], [3.954, 0.413, 19.365], [8.479, 6.56, 17.52]]}, "structure_after_r2SCAN": {"cell_angstrom": [10.5, 10.5, 30.0], "elements": "O O Si Si Si Si O Si O O O Si O O O O O O O O Si Si Si Si O O O O O O O Si O O O O O O Si O Si O O O Si Si Si Si O O Si Si Si O O O Si O O O O O O Si Si Si O O O O O O Hf O O O Hf O Hf O O Hf Hf O Hf O O O O Hf O Hf Hf O O O O O O O O O O O O O O O O Hf O O Hf Hf O Hf O O O O Hf Hf Hf O Hf Hf Hf Hf O O O O O O Hf O O O O Hf Hf O O Hf Ce O W O O O O O O O O W O O Ce Ce O O W O Ce O O O O O O W", "tags": "0100001111100111010100100100001000100110110110111110111110110001001100001121112222212221222111221122212121111112122221121212122112112221121121211111111111111111111111111111", "positions_angstrom": [[1.488, 1.186, 6.861], [3.507, 0.321, 12.171], [5.208, 3.607, 6.205], [2.001, 6.512, 8.426], [0.108, 1.765, 7.555], [2.524, 10.424, 6.635], [8.572, 2.04, 10.046], [7.276, 9.712, 12.54], [3.603, 1.47, 9.786], [5.063, 3.523, 15.838], [8.664, 8.764, 12.677], [10.142, 4.735, 7.855], [2.964, 9.984, 8.154], [3.087, 4.968, 17.107], [4.61, 9.582, 10.151], [4.374, 9.343, 15.351], [0.076, 7.246, 5.061], [9.478, 6.244, 12.25], [6.92, 10.474, 6.073], [7.197, 9.784, 14.348], [5.449, 0.636, 6.407], [6.545, 5.991, 6.346], [3.595, 1.736, 11.366], [3.738, 6.014, 6.07], [5.057, 3.62, 7.821], [6.733, 3.858, 9.756], [7.717, 6.801, 5.59], [5.443, 2.107, 5.728], [2.614, 6.814, 5.237], [1.752, 9.341, 5.703], [2.21, 7.15, 9.87], [5.653, 4.68, 8.884], [9.348, 0.839, 7.046], [1.266, 7.563, 7.43], [9.03, 7.831, 10.232], [9.539, 5.99, 7.034], [3.376, 6.123, 7.655], [2.451, 5.877, 12.156], [8.258, 3.623, 10.148], [9.103, 8.836, 6.176], [4.332, 9.439, 11.739], [0.453, 1.798, 9.128], [10.342, 3.314, 7.075], [0.144, 1.596, 11.746], [3.986, 3.596, 17.012], [9.23, 7.217, 5.99], [1.038, 2.618, 12.629], [9.583, 7.759, 11.776], [4.641, 5.183, 10.069], [9.196, 4.47, 9.152], [9.978, 1.286, 10.311], [4.172, 0.146, 9.032], [2.094, 7.328, 11.476], [7.293, 9.707, 10.832], [8.416, 3.964, 11.716], [0.698, 8.04, 11.857], [9.335, 4.757, 12.811], [7.96, 9.428, 8.27], [2.425, 10.32, 17.146], [9.762, 10.226, 10.079], [6.523, 4.466, 5.779], [3.907, 4.44, 5.642], [3.986, 0.092, 5.887], [8.444, 9.301, 9.808], [1.427, 7.761, 5.813], [8.323, 10.082, 6.844], [5.676, 9.194, 12.574], [2.454, 2.861, 11.754], [5.176, 6.732, 5.88], [1.083, 5.178, 8.466], [6.45, 5.825, 7.997], [5.37, 0.556, 8.027], [7.868, 2.252, 20.416], [5.985, 0.747, 16.855], [7.89, 4.85, 22.748], [0.991, 8.916, 18.79], [2.64, 10.235, 19.27], [2.655, 8.778, 20.721], [7.891, 8.631, 24.127], [0.895, 7.385, 22.546], [4.39, 4.856, 22.758], [6.141, 5.967, 23.031], [4.388, 8.634, 24.133], [9.618, 6.21, 20.886], [6.141, 0.723, 23.04], [0.89, 4.855, 22.757], [9.64, 2.085, 24.52], [9.278, 5.311, 17.177], [2.639, 2.09, 24.527], [4.39, 3.386, 24.151], [6.14, 2.087, 24.518], [0.918, 7.626, 20.446], [8.006, 7.649, 20.448], [2.713, 3.542, 20.521], [2.64, 9.782, 24.564], [2.64, 4.535, 24.57], [6.074, 3.488, 20.686], [0.289, 4.018, 12.815], [9.637, 4.531, 24.569], [0.893, 10.109, 22.748], [4.383, 2.137, 22.564], [4.318, 6.232, 19.029], [2.639, 7.34, 24.511], [8.624, 8.477, 18.418], [7.889, 2.133, 22.562], [0.911, 0.948, 19.084], [7.398, 2.478, 14.774], [6.173, 6.269, 20.869], [7.859, 3.701, 18.938], [6.192, 4.96, 19.231], [6.337, 8.714, 17.068], [4.378, 7.385, 22.547], [5.981, 10.321, 18.944], [0.892, 8.632, 24.132], [6.142, 9.778, 24.559], [2.64, 0.728, 23.045], [7.89, 10.105, 22.741], [4.29, 8.949, 18.779], [7.886, 0.69, 18.968], [4.389, 10.11, 22.748], [9.738, 10.225, 19.116], [0.89, 3.386, 24.152], [4.393, 2.361, 20.451], [9.642, 7.335, 24.499], [0.89, 2.378, 20.461], [9.64, 5.966, 23.031], [2.64, 5.972, 23.036], [4.419, 7.665, 20.419], [6.103, 0.943, 20.813], [6.143, 4.532, 24.57], [9.612, 0.984, 20.873], [2.664, 1.021, 20.932], [6.138, 7.338, 24.498], [0.892, 2.137, 22.565], [7.89, 3.384, 24.148], [2.596, 6.252, 20.87], [2.295, 7.687, 16.758], [9.639, 9.776, 24.557], [4.921, 2.526, 11.831], [9.637, 4.829, 19.274], [9.642, 0.722, 23.04], [10.184, 10.214, 17.05], [7.889, 7.379, 22.544], [2.459, 5.037, 19.144], [6.786, 4.862, 15.354], [0.808, 6.235, 18.981], [6.32, 2.179, 13.455], [9.683, 8.815, 20.676], [5.096, 1.178, 14.275], [10.235, 7.698, 16.369], [2.969, 2.358, 16.765], [4.574, 3.585, 18.583], [9.604, 3.446, 20.742], [8.637, 4.796, 14.23], [3.335, 8.218, 12.009], [6.034, 9.868, 15.739], [6.017, 4.08, 13.254], [0.823, 3.74, 18.897], [4.32, 7.015, 16.671], [2.875, 0.915, 15.281], [7.721, 7.055, 15.745], [7.292, 0.958, 12.515], [1.058, 9.103, 16.571], [6.315, 8.764, 20.258], [4.251, 4.818, 12.111], [6.062, 5.579, 17.27], [5.023, 6.24, 14.885], [1.566, 1.998, 14.002], [7.907, 6.271, 18.944], [1.404, 9.664, 14.918], [4.325, 0.964, 18.986], [8.751, 7.03, 17.145]]}, "run_times": ["melt and quench of 2 cells with the learned potential PET-MAD, 64 runs (172 atoms): 3,196 to 5,453 s each on 4 vCPUs (AMD EPYC).", "r²SCAN relaxation, 128 runs (172 atoms): 432 to 8,788 s each on 16 vCPUs (AMD EPYC, Intel Xeon).", "HSE06 single point, 4 runs (172 atoms): 599 to 1,943 s each on 16 vCPUs (AMD EPYC, Intel Xeon)."]}